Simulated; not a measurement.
{"formula": "BaCdAsI", "space_group": "R-3m", "property": "relaxed structure and formation energy", "method": {"name": "r²SCAN+rVV10", "program": "dft", "known_error": "On layered crystals in our tests, it missed measured formation enthalpies by 0.08 eV per atom and volumes by 1.9% on average. Its competing phases and elements may have used any of our builds. Put on one zero, their energies agreed within 0.13 meV per atom in nine of ten, but about one magnetic run in fifty ended in another state."}, "notes": ["A learned potential took the relaxation's first steps, and DFT finished it. No distortion of lower symmetry was looked for, except any that an order of spins or orbitals brings, so the crystal may be unstable against one.", "The values with spin–orbit coupling rest on a further run, with no atom moved. All the others leave it out.", "The hull is built from a list of measured and predicted phases of these elements, in the same method. Most of those were relaxed by a learned potential and then loosely by DFT, which in a few left the potential's cell as it was.", "The formation energy is relative to bcc Ba, hcp Cd, grey As and solid I₂.", "Our list of phases has no other structure of this formula, so none was compared.", "With spin–orbit coupling a gap in r²SCAN+rVV10 is usually too narrow, so it needn't be nearer the real one than the gap without."], "caution": "Some of these results are doubtful; see the notes after them.", "structure": {"cell": {"a": 4.624, "c": 45.302}, "sites": [["Ba", "6c", 0, 0, 0.0838], ["Cd", "6c", 0, 0, 0.3114], ["As", "6c", 0, 0, 0.373], ["I", "6c", 0, 0, 0.2038]], "relaxed_in": "r²SCAN+rVV10", "before_relaxation": {"source": "a calculated one from the Alexandria database", "space_group": "R-3m", "cell": {"a": 4.71, "c": 47.286}, "sites": [["Ba", "6c", 0, 0, 0.0811], ["Cd", "6c", 0, 0, 0.312], ["As", "6c", 0, 0, 0.3717], ["I", "6c", 0, 0, 0.2085]]}}, "values": {"formation_energy_eV_per_atom": -1.215, "energy_above_hull_meV_per_atom": 72, "cohesive_energy_eV_per_atom": 3.23, "band_gap_eV": 0.86, "gap_is_direct": true, "least_direct_gap_eV": 0.86, "density_g_per_cm3": 5.36, "volume_Å3_per_atom": 34.96, "magnetic_order": "none", "formation_energy_with_spin_orbit_eV_per_atom": -1.209, "band_gap_with_spin_orbit_eV": 0.76, "least_direct_gap_with_spin_orbit_eV": 0.76, "dimensions_of_bonding": 2, "is_polar": false, "nearest_neighbours_Å": {"Cd–As": 2.79, "Ba–As": 3.34, "Ba–I": 3.38}, "neighbours": {"Ba": "3 As at 3.34 Å and 3 I at 3.38 Å [BaAs₃I₃ octahedron, angles 86 to 93°]", "Cd": "4 As at 2.79 Å and 3 Cd at 3.33 Å [CdAs₄ tetrahedron]", "As": "4 Cd at 2.79 Å and 3 Ba at 3.34 Å", "I": "3 Ba at 3.38 Å"}, "shortest_distances_of_other_pairs_Å": {"Ba–Cd": 3.87}, "lowest_mixture_of_other_formulas": [{"formula": "BaCd2As2", "space_group": "P-3m1", "share_of_atoms": 0.625, "formation_energy_eV_per_atom": -0.803, "structure_is_from": "the Materials Project"}, {"formula": "BaI2", "space_group": "Pnma", "share_of_atoms": 0.375, "formation_energy_eV_per_atom": -2.096, "structure_is_from": "the Materials Project"}], "energy_above_that_mixture_meV_per_atom": 72}, "notes_on_the_results": {"notes": ["Through its 3 As and 3 I, Ba shares edges with 6 Ba and 3 Cd, and corners with 6 Cd. Through its 4 As, Cd shares edges with 3 Ba and 3 Cd, and corners with 6 Ba and 6 Cd (Cd–As–Cd 112°).", "The strongest bonds, judged by their lengths, form layers, and the shortest contact between those is I–I at 4.29 Å.", "No moments survive from a start with parallel spins.", "The band gap is direct, at Γ. The conduction bands are as low at the zone-boundary point k = (0, 0, 1.5), to within 0.01 eV. Here k is in the reciprocal axes of the conventional cell.", "At its size, the gap in r²SCAN+rVV10 is typically 20 to 40% too narrow, by our tests, and can be under half the real one."]}, "run_times": {"relaxation_and_ground_state": ["The learned potential PET-MAD, first guess at the structure, which DFT may not use (8 atoms): 11 s on 4 vCPUs (AMD EPYC).", "r²SCAN+rVV10 single point, 3 runs (8 atoms): from 10 s (49 k-points) to 15 s (128 k-points) on 4 vCPUs (Intel Xeon), summing to 40 s.", "r²SCAN+rVV10 relaxation, 2 runs (8 atoms): 10 s (128 k-points, 3 steps) and 12 s (100 k-points, 6 steps) on 16 vCPUs (Intel Xeon).", "r²SCAN+rVV10 single point with band energies (8 atoms, 100 k-points, bands at 59 k-points): 8 s on 16 vCPUs (Intel Xeon).", "r²SCAN+rVV10 single point with band energies (8 atoms, 100 k-points, bands at 13 k-points): 19 s on 4 vCPUs (Intel Xeon).", "r²SCAN+rVV10+SOC single point with band energies, 2 runs (8 atoms, 49 k-points): 10 s (bands at 6 k-points) and 22 s (with a search for the band edges over many further k-points) on 16 vCPUs (Intel Xeon).", "Together these used 21 vCPU-minutes."]}}